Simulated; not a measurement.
{"material": "amorphous Ta₉₄Si₆ oxide", "family": "optical oxide films and glasses", "design": {"base": "Ta", "second": "Si", "second_percent": 6, "third": null, "third_percent": 0, "fourth": null, "fourth_percent": 0}, "nominal_atomic_percent": {"O": 71.18, "Si": 1.73, "Ta": 27.09}, "method": "One cell of this glass, which learned potentials quenched from the melt and DFT then relaxed. One cell's values scatter about the glass's. Springs kept the hot anions from pairing. So fast a quench leaves more disorder than a real glass has, and the composition may really crystallise or unmix. VASP then calculated the cells in r²SCAN+rVV10 at one k-point, without spin. A cell counts as relaxed if no force is over 0.15 eV/Å. A learned potential proposes how the ions follow a strain or a field, and directions in which it slides are pinned. That can leave one cell's modulus a fifth too high. The moduli are Voigt's averages, an upper bound. Neighbours are counted within 1.32 times the cation's usual distance to its three nearest anions, and their means are over the cations. The mean bond length averages each kind of bond's median. The formation energy is from the elements' crystals and molecules, whose runs had their own cutoff and k-meshes, with no correction. The electrons' responses are plain r²SCAN's. The spectrum is of independent electrons on a finer mesh, with the empty bands raised by HSE06's shift. Tauc's line is fitted where α is 30,000 to 200,000 per cm, and no gap is given where it ends well below the cells' lowest transitions. The index is at 633 nm, from ε∞ in a finite field, with that spectrum's dispersion.", "check_against_measurements": {"summary": "Against measurements on dense films and bulk glasses of oxides and oxynitrides, this method's mean error, and its root-mean-square error in a change, were: density 1% low and 5% (45 cases); Young's modulus 18% low and 21% (29 cases); index 1% high and 3% (34 cases); dielectric constant κ 3% low and 37% (76 cases); Tauc gap 13% low and 23% (31 cases, and 1 with no value). Over amorphous materials of all sorts, they were 1% high and 2% for 50 bond lengths, and 1% high and 13% for 53 coordination numbers. No formation energy or thermal conductivity was compared.", "properties": {"density": {"bar": "met", "least_change_taken_as_resolved": "12%"}, "Young's modulus": {"bar": "missed, with an error in a change of 21% (23% among films), against a bar of 11% and 64% for predicting no change", "least_change_taken_as_resolved": "26%"}, "refractive index": {"bar": "missed, with an error in a change of 4.1% among films, against a bar of 3.5% and 19% for predicting no change", "least_change_taken_as_resolved": "7%"}, "dielectric constant κ": {"bar": "missed, with an error in a change of 37% (45% among films), against a bar of 15% and 90% for predicting no change", "least_change_taken_as_resolved": "57%"}, "Tauc gap": {"bar": "missed, with an error in a change of 23%, against a bar of 9% and 39% for predicting no change", "least_change_taken_as_resolved": "26%"}, "mean bond length": {"bar": "missed, with an error in a change of 2.7% among films, against a bar of 2% and 22% for predicting no change", "least_change_taken_as_resolved": "4%"}, "mean coordination number": {"bar": "missed, with an error in a change of 13% (15% among films), against a bar of 10% and 69% for predicting no change", "least_change_taken_as_resolved": "17%"}}}, "atoms_in_the_cell": {"O": 69, "Si": 2, "Ta": 26}, "density_g_per_cm3": 6.992, "youngs_modulus_gpa": 78.719, "mean_coordination": 5.393, "mean_bond_length_angstrom": 1.916, "formation_energy_ev_per_atom": -2.994, "static_dielectric_constant": 18.089, "refractive_index": 2.041, "tauc_gap_ev": 4.567, "bulk_modulus_gpa": 58.97, "shear_modulus_gpa": 30.81, "electronic_dielectric_constant": 3.998, "hse06_gap_between_levels_at_gamma_ev": 4.612, "failures": [], "structure_from_the_learned_potential": {"cubic_cell_side_angstrom": 11.203, "positions_angstrom": {"O": [[2.259, 8.476, 1.228], [4.698, 1.57, 4.351], [4.159, 9.211, 4.967], [4.979, 6.673, 5.032], [1.036, 10.737, 4.163], [9.425, 0.673, 7.536], [8.386, 6.829, 7.644], [10.092, 9.747, 10.915], [8.02, 3.945, 2.862], [7.365, 2.11, 8.102], [4.394, 6.459, 0.389], [7.788, 10.054, 6.586], [10.534, 7.998, 1.514], [0.061, 5.675, 2.943], [2.787, 5.833, 6.424], [7.464, 4.566, 6.648], [7.015, 4.732, 9.465], [8.13, 10.693, 9.354], [1.539, 9.03, 6.177], [8.086, 2.23, 5.202], [10.338, 9.045, 8.276], [6.69, 7.33, 9.994], [5.915, 7.984, 2.494], [8.825, 9.42, 3.054], [9.069, 4.997, 4.815], [10.052, 3.356, 6.776], [5.718, 10.599, 8.828], [1.499, 7.328, 8.317], [9.354, 7.183, 10.595], [10.063, 1.19, 10.476], [8.085, 0.525, 1.633], [10.785, 0.912, 2.065], [2.435, 1.809, 9.124], [5.617, 2.718, 2.241], [2.424, 2.078, 2.819], [4.843, 8.92, 11.025], [4.948, 2.591, 8.965], [7.823, 8.754, 0.82], [0.648, 1.191, 6.379], [10.684, 2.837, 4.221], [2.85, 9.996, 10.24], [3.293, 1.577, 6.535], [3.597, 4.628, 2.239], [6.663, 10.117, 4.033], [3.025, 10.363, 2.832], [5.64, 4.35, 4.2], [1.817, 11.199, 0.881], [5.781, 0.556, 6.554], [3.16, 10.401, 7.722], [6.874, 5.728, 1.019], [4.287, 7.784, 8.388], [3.221, 3.881, 4.837], [7.426, 7.916, 5.057], [1.524, 5.927, 0.745], [4.97, 3.788, 0.015], [1.741, 7.781, 3.681], [7.864, 2.81, 0.285], [9.535, 0.069, 4.907], [5.413, 10.423, 1.654], [2.961, 5.151, 9.633], [2.471, 3.202, 0.224], [4.872, 5.164, 7.639], [10.186, 8.561, 5.553], [9.54, 4.933, 8.844], [10.178, 3.394, 1.483], [10.922, 6.262, 6.644], [5.418, 3.128, 6.306], [4.173, 0.74, 0.112], [0.604, 11.143, 8.708]], "Si": [[4.779, 1.614, 5.953], [9.422, 8.456, 0.389]], "Ta": [[3.083, 6.34, 8.212], [3.132, 5.0, 0.439], [3.533, 10.112, 0.893], [8.213, 6.283, 9.362], [7.24, 0.158, 7.783], [8.71, 9.523, 4.936], [5.983, 7.409, 0.514], [3.751, 2.257, 10.417], [10.071, 1.576, 5.929], [2.341, 9.345, 4.469], [0.993, 7.273, 1.949], [0.132, 8.089, 7.054], [7.192, 10.173, 2.177], [4.226, 9.551, 9.077], [5.773, 8.277, 4.347], [7.43, 3.856, 4.778], [4.003, 3.045, 3.316], [9.468, 5.108, 6.956], [6.283, 3.616, 8.152], [10.028, 10.766, 9.279], [9.45, 1.714, 0.906], [1.361, 0.554, 2.562], [2.007, 0.702, 7.681], [6.595, 3.836, 1.112], [4.433, 5.013, 5.76], [10.092, 4.241, 3.202]]}}, "structure_relaxed_by_dft": {"cubic_cell_side_angstrom": 11.168, "positions_angstrom": {"O": [[2.268, 8.446, 1.229], [4.677, 1.551, 4.321], [4.149, 9.211, 4.986], [4.925, 6.655, 4.979], [1.015, 10.719, 4.183], [9.41, 0.655, 7.516], [8.395, 6.803, 7.612], [10.085, 9.736, 10.905], [7.98, 3.916, 2.854], [7.366, 2.115, 8.101], [4.383, 6.45, 0.366], [7.78, 9.99, 6.592], [10.497, 7.995, 1.553], [0.054, 5.657, 2.946], [2.761, 5.822, 6.403], [7.457, 4.56, 6.635], [6.996, 4.73, 9.452], [8.111, 10.661, 9.364], [1.519, 9.023, 6.204], [8.057, 2.194, 5.19], [10.271, 8.997, 8.273], [6.693, 7.32, 9.945], [5.9, 7.976, 2.482], [8.769, 9.373, 3.037], [9.024, 4.952, 4.805], [10.025, 3.325, 6.752], [5.719, 10.582, 8.803], [1.475, 7.3, 8.333], [9.35, 7.168, 10.584], [10.055, 1.219, 10.418], [8.044, 0.547, 1.629], [10.721, 0.888, 2.044], [2.393, 1.835, 9.096], [5.574, 2.689, 2.208], [2.386, 2.079, 2.805], [4.855, 8.909, 10.969], [4.915, 2.599, 8.901], [7.796, 8.743, 0.81], [0.668, 1.198, 6.342], [10.653, 2.794, 4.202], [2.819, 9.91, 10.187], [3.325, 1.617, 6.54], [3.565, 4.647, 2.257], [6.63, 10.104, 4.041], [2.976, 10.328, 2.828], [5.596, 4.346, 4.14], [1.811, 0.017, 0.861], [5.805, 0.55, 6.522], [3.194, 10.386, 7.679], [6.86, 5.728, 1.025], [4.275, 7.746, 8.344], [3.191, 3.842, 4.836], [7.386, 7.865, 5.062], [1.504, 5.917, 0.734], [4.948, 3.801, 0.006], [1.748, 7.76, 3.691], [7.826, 2.807, 0.256], [9.498, 0.047, 4.893], [5.362, 10.392, 1.656], [2.946, 5.09, 9.599], [2.458, 3.181, 0.252], [4.855, 5.13, 7.602], [10.155, 8.502, 5.53], [9.533, 4.906, 8.828], [10.137, 3.395, 1.472], [10.929, 6.214, 6.613], [5.483, 3.126, 6.23], [4.165, 0.716, 0.058], [0.626, 11.074, 8.653]], "Si": [[4.798, 1.605, 5.921], [9.402, 8.45, 0.408]], "Ta": [[3.057, 6.307, 8.197], [3.125, 4.985, 0.442], [3.492, 10.079, 0.874], [8.221, 6.269, 9.343], [7.249, 0.162, 7.778], [8.673, 9.467, 4.93], [5.974, 7.41, 0.503], [3.734, 2.261, 10.373], [10.055, 1.565, 5.89], [2.326, 9.335, 4.484], [0.986, 7.245, 1.962], [0.126, 8.055, 7.056], [7.154, 10.161, 2.175], [4.235, 9.51, 9.042], [5.741, 8.271, 4.342], [7.364, 3.814, 4.787], [3.976, 3.033, 3.29], [9.457, 5.088, 6.935], [6.272, 3.622, 8.126], [10.018, 10.741, 9.255], [9.415, 1.717, 0.886], [1.337, 0.548, 2.561], [2.024, 0.711, 7.65], [6.58, 3.833, 1.116], [4.4, 4.999, 5.722], [10.053, 4.22, 3.204]]}}, "run_times": ["melt and quench on the learned potential PET-MAD-S 1.6 (with VASP's single points, to correct its pressure), 6 runs (97 to 101 atoms): 3,258 to 7,306 s each on 4 vCPUs (AMD EPYC, Intel Xeon).", "r²SCAN+rVV10 relaxation in VASP, 6 runs (97 to 101 atoms): 617 to 2,786 s each on 16 vCPUs (AMD EPYC).", "r²SCAN response to a field in VASP, 4 runs (97 to 101 atoms): 1,074 to 2,690 s each on 16 vCPUs (AMD EPYC, Intel Xeon).", "r²SCAN+rVV10 force constants in VASP, 4 runs (97 to 101 atoms): 680 to 1,080 s each on 16 vCPUs (AMD EPYC).", "r²SCAN+rVV10 elastic constants in VASP, 6 runs (97 to 101 atoms): 853 to 3,107 s each on 16 vCPUs (AMD EPYC, Intel Xeon).", "HSE06 levels in VASP, 4 runs (97 to 101 atoms): 245 to 391 s each on 16 vCPUs (AMD EPYC).", "r²SCAN optical spectrum in VASP, 4 runs (97 to 101 atoms): 595 to 888 s each on 16 vCPUs (AMD EPYC, Intel Xeon)."]}